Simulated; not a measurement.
{"film": "amorphous In–Zn oxide (In:Zn = 1:1)", "defect": "an oxygen vacancy", "method": "Plane-wave PAW DFT in VASP 6.6.1, with the potentials In_d, Ga_d_GW, Zn, O and H, at 450 eV, in a periodic amorphous cell of about 72 metal atoms, made self-consistent at the one k-point (¼, ¼, ¼). Each run begins with a rough one in PBEsol, which in a charged cell gives a BRMIX warning, as it starts from neutral atoms. Every run is a single point at a structure that r²SCAN relaxed in our DFT code, in a cell that a learned potential had quenched. A defect's structure is a minimum from a search about one site. It needn't be the lowest there, nor its charge the stable one. The cell has one defect for about 100 O, and a uniform background cancels any charge. Its O are matched to the perfect film's by the least movement, which also names any vacant site, and a distance from the defect is from the nearest of that site and its H. The O K edge is the absorption of X-rays by one O's 1s electron, in the dipole approximation, as the mean of three polarisations. The cell is made self-consistent, without spin, with a whole 1s electron or half of one taken from that O and from the cell, in the meta-GGA r²SCAN or LAK. With that density held, the empty levels are found at four special k-points. A line's energy is its level, plus the cost in total energy of the whole hole in the same functional, plus one constant for each method, which puts crystalline ZnO's highest peak at 537.6 eV, the median of seven published spectra, which span 1.1 eV. Lines are Gaussians, 1 eV wide at half height, and there are no vibrations or excitations of a second electron. Everything is for 528 to 548 eV. The edge is where the cross-section first reaches 0.25 Mb, the mean energy is weighted by it, and a peak is a maximum that stands out by 3% of the highest. An initial-state shift is the depth of r²SCAN's 1s level with no hole, less the mean in the perfect cell. For that, the levels of the half of the atoms that lie furthest from the defect are aligned with the perfect cell's. The O is the hydroxyl's, or at a vacancy the one within 4 Å whose level the vacancy changes most, up or down. It's compared with the O at the same site of the perfect film. A film's spectrum would be the mean over all its O. In, Ga and Zn count as bonded to O within 2.65, 2.35 and 2.5 Å, and to H within 2.45, 2.2 and 2.25, and H to O within 1.3.", "film's_making": "The film is modelled by 7 cubic, periodic and stoichiometric cells of 162 atoms, with no surface and no hydrogen of their own. A learned potential cooled each from a melt, at 10 K/ps from 1,900 to 700 K, at no pressure. 5 more of this film's cells were dropped for beginning to crystallise. r²SCAN relaxed the cells to zero pressure, though a cube keeps a shear stress of about 1 GPa, and aged them: it put a vacancy (neutral, and +2) or a proton at each O, or a hydride beside each metal atom, relaxed, undid that and relaxed again, and kept any form that was over 0.04 eV lower with no O–O or metal–metal bond. A wider search can still find lower ones. A sputtered or ALD film isn't made so, and its structure may differ.", "known_errors": "At three sites in r²SCAN with a whole hole, a 3×3×3 mesh in place of the four k-points changed the cross-section by 1% on average, and moved the edge and peaks by at most 0.1 eV, though a faint peak can come or go. No larger cell was tried, and no second code has repeated a spectrum.", "lab_check": "Six measured peaks of crystalline β-Ga₂O₃, In₂O₃ and Mg(OH)₂ were compared with our nearest ones. On the scale that we had fixed beforehand, from the highest peaks of ZnO and MgO, r²SCAN's with a whole hole were 1.0 eV off on average, or 30% of the peaks' spacing, which misses our bar of 15%. That matched different peaks of MgO, so after seeing the spectra we set the scale here on ZnO alone. On it the miss is 0.5 eV (15%) with a whole hole in either functional, which is no fresh test. Half a hole does as well on the oxides, but gives no separate first peak in the hydroxide. The heights weren't checked, and we found no measured spectrum of a film like these or of a defect.", "series": "O K edges: oxygen vacancies in amorphous In–Zn oxide (In:Zn = 1:1)", "cell": {"name": "cell 4, site 161", "atoms_with_no_defect": "In36 Zn36 O90", "side_Å": 12.76, "film's_density_g/cm³": 6.32}, "charge": "0", "metals_about_the_vacant_site_in_the_perfect_film": "InZn3", "atoms_within_4_Å_of_the_defect_or_described_below,_by_their_numbers_in_this_cell,_xyz_in_Å": "the vacant site: 0.00 0.00 0.00; Zn 45: 0.10 -1.07 -1.11; Zn 53: -0.37 -0.80 1.47; Zn 64: 1.24 1.19 -0.09; O 137: 0.49 0.48 -2.29; O 158: -0.34 2.35 -0.29; Zn 54: -1.94 1.78 0.74; O 96: -1.86 0.45 2.08; O 99: 2.05 -1.83 1.15; O 120: -1.68 -1.86 -1.64; In 21: -1.28 1.57 -2.22; O 136: -2.86 1.17 -0.93; O 147: 3.03 0.60 -0.93; O 110: 1.61 -2.40 -1.48; Zn 37: -3.12 -0.77 -0.99; O 72: 2.40 2.31 1.04; O 150: -0.99 -2.95 1.57; In 33: 0.79 -3.40 0.40; O 74: 0.29 -1.21 3.31; In 35: 3.38 -1.53 -0.49", "about_this_form": ["In r²SCAN this form's highest filled level lies over the conduction edge or within 0.3 eV of it, so in a larger cell the band may take its electrons.", "The film doesn't go back once this defect is undone, so its changes include a lasting rearrangement."], "O": "atom 137", "is": "the most changed O within 4 Å", "neighbours_(and_how_many_O_each_metal_has)": "Zn at 1.99 Å (3 O), In at 2.08 Å (5 O), In at 2.11 Å (5 O), Zn at 2.42 Å (4 O)", "from_the_defect_Å": 2.39, "in_the_perfect_film": "Zn at 2.04 Å (5 O), In at 2.06 Å (5 O), In at 2.09 Å (5 O), Zn at 2.10 Å (5 O)", "moved_from_there_Å": 0.43, "initial-state_shift_in_r²SCAN_eV": 0.28, "of_which_the_change_from_the_perfect_film_eV": 0.21, "absorption_in_the_perfect_film": {"cross-section_in_Mb_at_every_0.5_eV_from_528_eV": {"r²SCAN, whole hole": "0.00 0.00 0.00 0.00 0.00 0.02 0.06 0.16 0.37 0.61 0.72 0.81 0.87 0.90 1.03 1.09 0.94 0.77 0.59 0.43 0.41 0.46 0.47 0.44 0.42 0.46 0.55 0.63 0.65 0.59 0.51 0.45 0.40 0.35 0.32 0.29 0.28 0.31 0.33 0.34 0.38", "r²SCAN, half a hole": "0.00 0.00 0.00 0.00 0.02 0.04 0.11 0.24 0.41 0.55 0.69 0.78 0.82 0.98 1.16 1.23 1.19 1.01 0.70 0.58 0.59 0.58 0.55 0.51 0.51 0.57 0.67 0.75 0.75 0.71 0.64 0.55 0.48 0.42 0.36 0.33 0.35 0.36 0.36 0.40 0.45", "LAK, whole hole": "0.00 0.00 0.00 0.00 0.01 0.03 0.07 0.18 0.40 0.62 0.71 0.80 0.84 0.87 1.00 1.06 0.89 0.73 0.56 0.41 0.39 0.43 0.44 0.42 0.41 0.44 0.52 0.60 0.62 0.57 0.50 0.44 0.39 0.35 0.32 0.29 0.28 0.30 0.32 0.33 0.38"}, "peaks_in_eV_(and_Mb)": {"r²SCAN, whole hole": "535.4 (1.10), 538.8 (0.47), 541.8 (0.66)", "r²SCAN, half a hole": "535.5 (1.23), 541.7 (0.76)", "LAK, whole hole": "535.4 (1.07), 538.9 (0.44), 541.9 (0.62)"}, "edge_eV": {"r²SCAN, whole hole": 531.75, "r²SCAN, half a hole": 531.52, "LAK, whole hole": 531.69}, "mean_energy_eV": {"r²SCAN, whole hole": 538.49, "r²SCAN, half a hole": 538.65, "LAK, whole hole": 538.46}}, "absorption_with_the_defect": {"cross-section_in_Mb_at_every_0.5_eV_from_528_eV": {"r²SCAN, whole hole": "0.00 0.00 0.00 0.00 0.03 0.12 0.23 0.36 0.55 0.68 0.81 0.87 0.82 0.77 0.77 0.79 0.75 0.66 0.60 0.58 0.56 0.57 0.56 0.48 0.44 0.43 0.44 0.48 0.51 0.47 0.40 0.39 0.40 0.37 0.35 0.33 0.29 0.30 0.34 0.35 0.36", "r²SCAN, half a hole": "0.00 0.00 0.00 0.03 0.10 0.18 0.29 0.44 0.56 0.73 0.92 0.94 0.92 0.96 0.95 0.91 0.83 0.75 0.74 0.74 0.74 0.73 0.66 0.58 0.54 0.52 0.56 0.61 0.60 0.53 0.50 0.50 0.46 0.42 0.39 0.34 0.34 0.38 0.38 0.39 0.41", "LAK, whole hole": "0.00 0.00 0.00 0.00 0.04 0.14 0.24 0.37 0.55 0.67 0.79 0.83 0.79 0.76 0.76 0.77 0.72 0.63 0.56 0.54 0.53 0.54 0.53 0.46 0.42 0.41 0.42 0.46 0.50 0.47 0.39 0.37 0.39 0.37 0.35 0.32 0.29 0.30 0.34 0.35 0.36"}, "peaks_in_eV_(and_Mb)": {"r²SCAN, whole hole": "533.4 (0.87), 542.0 (0.51)", "r²SCAN, half a hole": "534.7 (0.96), 541.7 (0.62)", "LAK, whole hole": "533.4 (0.83), 542.0 (0.50)"}, "edge_eV": {"r²SCAN, whole hole": 531.1, "r²SCAN, half a hole": 530.86, "LAK, whole hole": 531.03}, "mean_energy_eV": {"r²SCAN, whole hole": 538.23, "r²SCAN, half a hole": 538.21, "LAK, whole hole": 538.21}}, "change_from_the_perfect_film_eV": {"edge": {"r²SCAN, whole hole": -0.65, "r²SCAN, half a hole": -0.66, "LAK, whole hole": -0.65}, "mean energy": {"r²SCAN, whole hole": -0.26, "r²SCAN, half a hole": -0.44, "LAK, whole hole": -0.25}}, "run_times": ["r²SCAN ground state, with core levels and field gradients, in VASP, 2 runs (161 to 162 atoms): 439 to 663 s each on 16 vCPUs (Intel Xeon).", "r²SCAN single point with a core hole, and its absorption at that density, in VASP, 2 runs (161 to 162 atoms): 1,313 to 1,721 s each on 16 vCPUs (AMD EPYC, Intel Xeon).", "r²SCAN single point with half a core hole, and its absorption at that density, in VASP, 2 runs (161 to 162 atoms): 1,205 to 1,397 s each on 16 vCPUs (AMD EPYC).", "LAK single point with a core hole, and its absorption at that density, in VASP, 2 runs (161 to 162 atoms): 1,377 to 2,726 s each on 16 vCPUs (Intel Xeon).", "LAK ground state, with core levels and field gradients, in VASP, 2 runs (161 to 162 atoms): 755 to 811 s each on 16 vCPUs (AMD EPYC, Intel Xeon)."]}